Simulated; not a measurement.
{"film": "amorphous In–Ga–Zn oxide (In:Ga:Zn = 5:1:3)", "defect": "one H in an oxygen vacancy", "method": "Plane-wave PAW DFT in VASP 6.6.1, with the potentials In_d, Ga_d_GW, Zn, O and H, at 450 eV, in a periodic amorphous cell of about 72 metal atoms, made self-consistent at the one k-point (¼, ¼, ¼). Each run begins with a rough one in PBEsol, which in a charged cell gives a BRMIX warning, as it starts from neutral atoms. Every run is a single point at a structure that r²SCAN relaxed in our DFT code, in a cell that a learned potential had quenched. A defect's structure is a minimum from a search about one site. It needn't be the lowest there, nor its charge the stable one. The cell has one defect for about 100 O, and a uniform background cancels any charge. Its O are matched to the perfect film's by the least movement, which also names any vacant site, and a distance from the defect is from the nearest of that site and its H. r²SCAN and LAK are meta-GGAs, and HSE06 is a screened hybrid. A shift is a core electron's binding energy, as XPS sees it, less its element's mean in the perfect cell. An initial-state shift has no hole, and is that of the depth of r²SCAN's 1s level, for the metals too. A shift with the hole comes from the cost in total energy of taking an electron from one atom's O 1s, In 3d, Ga 2p or Zn 2p shell and out of the cell, while the valence electrons relax, without spin, and the atoms and the other core electrons are held. That cost less the 1s level's depth is set against its mean over eight O, or two atoms of that metal, drawn at random from the perfect cell, and the difference is added to the initial-state shift. A defect's cell is aligned with the perfect one on the levels of the half of the atoms that lie furthest from the defect. The atoms described are any hydroxyl's O, the nearest metal to any H on metal and, where electrons are trapped, the nearby metal or pair of metals whose spheres gain most s electrons in r²SCAN. Beside an H, those must also match the metals that hold the electrons in our DFT code. If that leaves no O or no metal, the most changed one is added, which is that within 4 Å whose 1s level the defect moves most, up or down. In, Ga and Zn count as bonded to O within 2.65, 2.35 and 2.5 Å, and to H within 2.45, 2.2 and 2.25, and H to O within 1.3.", "film's_making": "The film is modelled by 6 cubic, periodic and stoichiometric cells of 168 atoms, with no surface and no hydrogen of their own. A learned potential cooled each from a melt, at 10 K/ps from 1,900 to 700 K, at no pressure. 2 more of this film's cells were dropped for beginning to crystallise. r²SCAN relaxed the cells to zero pressure, though a cube keeps a shear stress of about 1 GPa, and aged them: it put a vacancy (neutral, and +2) or a proton at each O, or a hydride beside each metal atom, relaxed, undid that and relaxed again, and kept any form that was over 0.04 eV lower with no O–O or metal–metal bond. A wider search can still find lower ones. A sputtered or ALD film isn't made so, and its structure may differ.", "known_errors": "An initial-state shift can have the wrong sign beside a defect: in our first 450 or so defects, r²SCAN's hole added 0.4 to 1.0 eV at a hydroxyl, and took 0.3 to 1.0 eV from a metal with trapped electrons, 0.2 ± 0.1 from a hydride's metal and 0.1 ± 0.2 from an O beside a vacancy. Beside a charged defect that was alone, with no free carriers, the shifts would be roughly 0.2 eV higher for each positive charge and lower for each negative one, which can be 100% of them, and that isn't added. The few drawn atoms leave the zero of the shifts with a hole unsure by about 0.04 eV, or 8% of a shift of 0.5 eV. In five defects' cells, a cutoff of 600 eV or four k-points moved r²SCAN's shifts by at most 0.01 eV, or 2% of their mean size. Between gases, such shifts were within about 5% of those of PySCF with all electrons, though each metal had only two or three gases. No larger cell was tried, and no second code has repeated a film.", "lab_check": "Against hydroxyls' measured O 1s shifts in eight crystalline hydroxides and oxyhydroxides, r²SCAN's were 14% (0.16 eV) off on average, mostly too small, which passes our bar of 25%. LAK's and HSE06's were 12% off. In amorphous InGaZnO₄, ZnGa₂O₄ and ZnAl₂O₄, seven separations of O 1s from a metal's line, less the same in that metal's own oxide, were 92% (0.23 eV) off in r²SCAN, which misses that bar, though the sources themselves scatter by 0.1 to 0.3 eV. The shifts of metal–metal bonds in GaSe and InSe had the right sign and were 33% too small, but are too few for a test. No shift at a vacancy or a hydride was checked.", "series": "XPS shifts: single H atoms in oxygen vacancies in amorphous In–Ga–Zn oxide (In:Ga:Zn = 5:1:3)", "cell": {"name": "cell 4, site 110", "atoms_with_no_defect": "In40 Ga8 Zn24 O96", "side_Å": 13.02, "film's_density_g/cm³": 6.31}, "charge": "+1", "hydrogen_is": "H on metal", "metals_about_the_vacant_site_in_the_perfect_film": "In3Zn", "atoms_within_4_Å_of_the_defect_or_described_below,_by_their_numbers_in_this_cell,_xyz_in_Å": "the vacant site: 0.53 0.13 -0.10; H 167: 0.00 0.00 0.00; In 8: -0.27 0.63 -1.72; In 37: -0.63 -1.10 1.75; O 88: 2.80 -0.36 0.47; In 3: 2.06 -1.61 -1.00; Zn 48: 0.76 2.14 1.55; O 93: 1.34 -0.38 -2.61; O 157: 0.57 0.57 2.67; O 89: -2.06 -1.99 0.49; O 166: -2.01 1.67 -1.58; O 108: 2.12 2.69 0.44; O 150: 1.07 -2.28 1.88; O 116: -1.30 -1.16 -2.64; O 159: 0.52 -2.99 -0.89; O 79: 0.48 2.74 -1.91; O 109: -2.37 0.11 2.16; O 135: -1.12 2.77 1.27; In 14: 2.23 -0.69 2.60; In 28: -1.54 -2.85 -1.34; In 15: -1.26 3.53 -0.75; In 36: 2.65 2.96 -1.60; Ga 41: -3.52 -1.14 1.25", "about_this_form": ["The film doesn't go back once this defect is undone, so its changes include a lasting rearrangement."], "atoms": [{"line": "O 1s of atom 108", "is": "the most changed O within 4 Å", "neighbours_(and_how_many_O_each_metal_has)": "Zn at 1.84 Å (4 O), In at 2.07 Å (5 O), In at 2.12 Å (5 O)", "from_the_defect_Å": 3.06, "in_the_perfect_film": "Zn at 1.89 Å (4 O), Zn at 2.11 Å (4 O), In at 2.12 Å (5 O), In at 2.29 Å (6 O)", "moved_from_there_Å": 0.27, "initial-state_shift_in_r²SCAN_eV": -0.74, "of_which_the_change_from_the_perfect_film_eV": -0.6, "shift_with_the_hole_eV": {"r²SCAN": -0.7, "LAK": -0.73, "HSE06": -0.75}}, {"line": "In 3d of atom 8", "is": "the nearest metal to an H on metal", "neighbours": "O at 2.03, 2.10, 2.25 and 2.26 Å; H at 1.85 Å; nearest metal Zn at 3.10 Å", "from_the_defect_Å": 1.85, "in_the_perfect_film": "O at 2.03, 2.10, 2.12, 2.24 and 2.25 Å; nearest metal Zn at 3.11 Å", "moved_from_there_Å": 0.27, "initial-state_shift_in_r²SCAN_eV": 0.37, "of_which_the_change_from_the_perfect_film_eV": 0.12, "shift_with_the_hole_eV": {"r²SCAN": 0.19, "LAK": 0.16, "HSE06": 0.2}}], "other_atoms_within_4_Å": {"columns": "the atom (and its neighbours), its distance from the defect in Å, its initial-state shift in r²SCAN, and the change in that from the perfect film, in eV", "rows": ["In 37 (5 O and 1 H, was 5 O) 2.17 0.22 0.11", "O 88 (In3, was In4) 2.39 -0.80 -0.19", "In 3 (5 O, was 6 O) 2.49 -0.23 0.17", "Zn 48 (4 O) 2.61 -0.10 -0.04", "O 93 (In3Zn) 2.69 0.08 -0.04", "O 157 (In2Zn2) 2.79 0.33 0.11", "O 89 (In2Ga) 2.90 -0.03 0.08", "O 166 (In3) 3.05 -0.50 -0.13", "O 150 (In2Ga) 3.14 -0.46 -0.12", "O 116 (In2Zn2) 3.16 0.33 0.00", "O 159 (In3, was In3Ga) 3.17 -0.10 -0.07", "O 79 (In3Zn) 3.17 0.29 -0.12", "O 109 (In2GaZn) 3.21 0.16 -0.24", "O 135 (In3Zn) 3.25 0.22 -0.04", "In 14 (5 O) 3.29 -0.03 -0.23", "In 28 (5 O) 3.51 0.31 -0.11", "In 15 (6 O) 3.82 0.17 -0.01", "In 36 (5 O, was 6 O) 3.84 -0.11 -0.15", "Ga 41 (5 O) 3.91 0.08 0.01"]}, "initial-state_shifts_in_r²SCAN_of_the_cell's_95_O": {"mean_change_from_the_perfect_film_of_the_12_within_4_Å_eV": -0.11, "greatest_eV": {"here": 0.83, "at_the_same_sites_in_the_perfect_film": 0.92}, "number_over_+0.8_eV": {"here": 1, "at_the_same_sites_in_the_perfect_film": 1}}, "rough_addition_to_the_shifts_beside_the_defect_if_it_were_alone,_with_no_background_or_free_carriers,_as_a_point_charge_in_the_film's_calculated_static_permittivity_eV": 0.18, "mean_seconds_for_one_hole_on_16_vCPUs,_with_the_last_two_starting_from_r²SCAN's_orbitals": {"the start in PBEsol": 228, "r²SCAN": 347, "LAK": 388, "HSE06": 1957}, "run_times": ["r²SCAN ground state, with core levels and field gradients, in VASP, 2 runs (168 atoms): 568 to 646 s each on 16 vCPUs (AMD EPYC, Intel Xeon).", "single points with a core hole in r²SCAN, then LAK, then HSE06, in VASP, 2 runs (168 atoms): 2,779 to 3,062 s each on 16 vCPUs (Intel Xeon).", "LAK ground state, with core levels and field gradients, in VASP (168 atoms): 691 s on 16 vCPUs (Intel Xeon).", "HSE06 ground state, with core levels and field gradients, in VASP (168 atoms): 2,755 s on 16 vCPUs (Intel Xeon)."]}